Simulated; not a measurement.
{"formula": "RbNa3Ag2Sb2", "space_group": "Pm", "property": "Mössbauer parameters", "of": {"nucleus": "121Sb"}, "method": {"name": "r²SCAN+rVV10", "program": "dft", "known_error": "In our tests its isomer shifts missed 16 measured ones by 0.5 mm/s on average, and its quadrupole couplings missed 83 measured ones of various elements, three of them Sb's, by 10% in the median."}, "notes": ["The parameters are for atoms at rest. Velocities are for the γ ray of 37.13 keV. The coupling is eQVzz, for the ground level's tabulated quadrupole moment Q of −543 mb (Stone, IAEA, INDC(NDS)-0833, 2021). A site's number counts its element's sites in the structure's order.", "The isomer shift is against InSb, from the density at the nucleus by a straight line that is fitted to the measured shifts of 16 sites. In our tests that line put InSb itself at +0.47 mm/s, and not at zero. How well it ranks similar crystals hasn't been tested.", "Spin–orbit coupling is left out, which can move the gradients at and beside Sb. In our tests it moved some heavy elements' by next to nothing, and Bi's in Bi₂Se₃ by over half.", "The remaining notes are on the crystal's structure and ground state.", "Without spin–orbit coupling, a narrow gap in r²SCAN+rVV10 of a compound of Sb, Te, Hg or Tl can be too wide as well as too narrow."], "structure": {"cell": {"a": 5.911, "b": 5.776, "c": 6.896, "beta": 101.52}, "sites": [["Rb", "1a", 0, 0, 0], ["Na", "1a", 0.3812, 0, 0.6644], ["Na", "1b", 0.1094, 0.5, 0.3595], ["Na", "1b", 0.7534, 0.5, 0.676], ["Ag", "2c", 0.5636, 0.2531, 0.19], ["Sb", "1a", 0.8316, 0, 0.4757], ["Sb", "1b", 0.3186, 0.5, 0.8865]], "relaxed_in": "r²SCAN+rVV10", "starting_structure": "a calculated one from the Open Quantum Materials Database"}, "values": {"sites": {"Sb1": {"isomer_shift_mm_per_s": 0.98, "quadrupole_coupling_mm_per_s": 5.91, "Vzz_1e21_V_per_m2": -13.5, "asymmetry": 0.07, "Vzz_axis": "at 72° to its shortest bond (to Ag)"}, "Sb2": {"isomer_shift_mm_per_s": 0.92, "quadrupole_coupling_mm_per_s": -5.29, "Vzz_1e21_V_per_m2": 12.1, "asymmetry": 0.04, "Vzz_axis": "at 34° to its shortest bond (to Ag)"}}, "mean_isomer_shift_mm_per_s": 0.95}, "ground_state": {"method": "r²SCAN+rVV10", "program": "dft", "energy_above_hull_meV_per_atom": 40, "magnetic_order": "none"}, "notes_on_the_results": {"notes": ["By Löwdin's projections, Sb1's valence shell holds 1.74 s and 4.51 p electrons, of which the p orbital along the axis of Vzz holds 1.61 electrons, and the two across it 1.45 each on average; Sb2's valence shell holds 1.74 s and 4.49 p electrons, of which the p orbital along the axis of Vzz holds 1.39 electrons, and the two across it 1.55 each on average. These counts move charge from anions to cations, so they compare only between sites with like neighbours, and to about 0.03 electron. In our tests an imbalance of under 0.2 electron followed the gradient poorly. In a few test crystals an s electron was worth about −19 mm/s of shift, and a p electron +1."]}, "run_times": {"this_property": ["r²SCAN+rVV10 single point with electric field gradients (8 atoms, 168 k-points): 39 s on 4 vCPUs (Intel Xeon).", "r²SCAN+rVV10 single point (8 atoms, 168 k-points): 71 s on 4 vCPUs (Intel Xeon).", "Together these used 7.3 vCPU-minutes."]}}